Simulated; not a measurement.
{"formula": "La6Ir3Pd", "space_group": "P2_1/m", "property": "electric field gradients and quadrupole couplings", "method": {"name": "r²SCAN", "program": "our DFT code", "known_error": "These runs use's own PAW data, which differ from the ground state's."}, "notes": ["The gradients are for atoms at rest. Vzz is the tensor's principal value of largest size. A coupling is the size of eQVzz/h, for the isotope's tabulated quadrupole moment Q (Stone, IAEA, INDC(NDS)-0833, 2021). A site's number counts its element's sites in the structure's order.", "Spin–orbit coupling is left out, which can move the gradients at and beside Ir. In our tests it moved some heavy elements' by next to nothing, and Bi's in Bi₂Se₃ by over half."], "caution": "Some of these results are doubtful; see the notes after them.", "values": {"sites": {"La1": {"Vzz_1e21_V_per_m2": 8.08, "asymmetry": 0.36, "isotope": "139La", "quadrupole_coupling_size_MHz": 40.3, "highest_NQR_line_MHz": 8.51}, "La2": {"Vzz_1e21_V_per_m2": 8.71, "asymmetry": 0.05, "isotope": "139La", "quadrupole_coupling_size_MHz": 43.4, "highest_NQR_line_MHz": 9.3}, "La3": {"Vzz_1e21_V_per_m2": 7.76, "asymmetry": 0.38, "isotope": "139La", "quadrupole_coupling_size_MHz": 38.6, "highest_NQR_line_MHz": 8.16}, "La4": {"Vzz_1e21_V_per_m2": 3.85, "asymmetry": 0.45, "isotope": "139La", "quadrupole_coupling_size_MHz": 19.2, "highest_NQR_line_MHz": 4.02}, "La5": {"Vzz_1e21_V_per_m2": 6.45, "asymmetry": 0.49, "isotope": "139La", "quadrupole_coupling_size_MHz": 32.1, "highest_NQR_line_MHz": 6.71}, "La6": {"Vzz_1e21_V_per_m2": -1.23, "asymmetry": 0.13, "isotope": "139La", "quadrupole_coupling_size_MHz": 6.14, "highest_NQR_line_MHz": 1.31}, "Ir1": {"Vzz_1e21_V_per_m2": -8.68, "asymmetry": 0.92, "Vzz_axis": "at 81° to its shortest bond (to La)", "isotope": "191Ir", "quadrupole_coupling_size_MHz": 171, "highest_NQR_line_MHz": 96.9}, "Ir2": {"Vzz_1e21_V_per_m2": -10.8, "asymmetry": 0.35, "Vzz_axis": "along c", "isotope": "191Ir", "quadrupole_coupling_size_MHz": 213, "highest_NQR_line_MHz": 109}, "Ir3": {"Vzz_1e21_V_per_m2": -20.2, "asymmetry": 0.17, "Vzz_axis": "at 76° to its shortest bond (to La)", "isotope": "191Ir", "quadrupole_coupling_size_MHz": 398, "highest_NQR_line_MHz": 200}, "Pd": {"Vzz_1e21_V_per_m2": -4.68, "asymmetry": 0.18, "isotope": "105Pd", "quadrupole_coupling_size_MHz": 74.8, "highest_NQR_line_MHz": 22.3}}}, "structure": {"cell": {"a": 12.132, "b": 4.241, "c": 12.199, "beta": 110.15}, "sites": [["La", "2e", 0.0495, 0.25, 0.3885], ["La", "2e", 0.2338, 0.25, 0.7732], ["La", "2e", 0.4057, 0.25, 0.5695], ["La", "2e", 0.4446, 0.25, 0.1035], ["La", "2e", 0.7395, 0.25, 0.7296], ["La", "2e", 0.903, 0.25, 0.054], ["Ir", "2e", 0.4213, 0.25, 0.3396], ["Ir", "2e", 0.6698, 0.25, 0.0564], ["Ir", "2e", 0.9958, 0.25, 0.7909], ["Pd", "2e", 0.8082, 0.25, 0.4395]], "relaxed_in": "r²SCAN", "starting_structure": "a calculated one from the Alexandria database"}, "ground_state": {"method": "r²SCAN", "program": "our DFT code", "energy_above_hull_meV_per_atom": 3, "magnetic_order": "none"}, "notes_on_the_results": {"notes": ["By Löwdin's projections in our DFT code, Ir1's d orbitals hold 8.12 electrons, and dxy + dx²−y² − (dxz + dyz)/2 − dz² is +0.01, with z along the axis of Vzz; Ir2's d orbitals hold 8.16 electrons, and dxy + dx²−y² − (dxz + dyz)/2 − dz² is −0.03, with z along the axis of Vzz; Ir3's d orbitals hold 8.11 electrons, and dxy + dx²−y² − (dxz + dyz)/2 − dz² is −0.01, with z along the axis of Vzz. These counts move charge from anions to cations, so they compare only between sites with like neighbours, and to about 0.03 electron. A positive imbalance makes Vzz more positive, but uneven p orbitals, which aren't counted, often outweigh it.", "The gradient at Pd is what is left of large parts that cancel. In our repeats of gradients over 0.3 × 10²¹ V/m² that passed our other checks, our DFT code's and VASP's sizes differed by over a quarter at 3 of 36 sites of Pd.", "The gradient at Ir1, Ir2 and Ir3 is less sure than the known error says.", "At La1, La2, La3, La4, La5, La6 and Pd, a coarser mesh of k-points may change the gradient by up to a quarter, or by 0.04 × 10²¹ V/m² where it is small.", "Where the asymmetry is near 1, Vzz's sign and axis say little."]}, "run_times": {"this_property": ["Our DFT code, r²SCAN single point with electric field gradients (20 atoms, 360 k-points): 80 s on 16 vCPUs (Intel Xeon).", "Our DFT code, r²SCAN single point with electric field gradients on a coarser k-mesh as a check (20 atoms, 144 k-points): 5.8 min on 4 vCPUs (Intel Xeon).", "Our DFT code, r²SCAN single point (20 atoms, 144 k-points): 71 s on 16 vCPUs (Intel Xeon).", "Together these used 64 vCPU-minutes."]}}